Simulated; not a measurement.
{"formula": "Sc3AlN", "space_group": "Pm-3m", "property": "electron–phonon coupling and superconductivity", "method": {"name": "Harmonic phonons and their coupling to the electrons by linear response in r²SCAN, without spin–orbit coupling, and then the isotropic Eliashberg equations, with an assumed μ* of 0.13, the conventional value (arXiv:cond-mat/9604124), which we take at the phonons' root mean square energy", "program": "dft", "known_error": "In our tests on 39 superconductors it gave 0.3 to 5.5 times the measured transition temperature, and typically 1.3 times, on 20 its λ was typically 1.5 times the value inferred from experiment, and a few metals that hardly superconduct, or don't, got transitions of up to 12 K."}, "notes": ["The mesh of phonons stands for a supercell 13 Å wide. The electrons' smearing of 0.4 eV, with which the phonons were calculated, can hide a weak charge-density wave. For the sums over the Fermi surface, the phonons and their coupling were interpolated onto a much denser mesh.", "A transition temperature of zero means that none was found down to 0.1 K."], "caution": "Some of these results are doubtful; see the notes after them.", "values": {"electron_phonon_coupling_lambda": 0.19, "lambda_by_the_element_that_moves": {"Sc": 0.13, "Al": 0.04, "N": 0.02}, "three_lowest_branches_share_of_lambda_percent": 13, "most_strongly_coupled_share_of_the_zone_that_gives_half_of_lambda_percent": 36, "superconducting_temperature_K": 0.0, "superconducting_temperature_at_other_mu_star_K": {"0.10": 0, "0.16": 0}, "superconducting_temperature_anisotropic_K": 0.0, "sommerfeld_coefficient_with_phonon_enhancement_mJ_per_K2_per_mol_of_formula_units": 6.9, "states_of_both_spins_at_fermi_level_per_eV_per_atom": 0.49, "plasma_energy_eV": 3.1, "root_mean_square_fermi_speed_1e6_m_per_s": 0.36, "coupling_weighted_logarithmic_mean_phonon_energy_meV": 30, "coupling_weighted_root_mean_square_phonon_energy_meV": 34, "lambda_times_mean_square_phonon_energy_meV2": 220, "phonon_energy_below_which_half_of_lambda_lies_meV": 28, "highest_phonon_energy_meV": 65}, "structure": {"cell": {"a": 4.404}, "sites": [["Sc", "3c", 0, 0.5, 0.5], ["Al", "1a", 0, 0, 0], ["N", "1b", 0.5, 0.5, 0.5]], "relaxed_in": "r²SCAN", "starting_structure": "a calculated one, made by putting other elements into a structure from the Materials Project or the Crystallography Open Database and relaxing it with the learned potential PET-OMat"}, "ground_state": {"method": "r²SCAN", "program": "dft", "energy_above_hull_meV_per_atom": 0, "magnetic_order": "none"}, "notes_on_the_results": {"notes": ["With an eighth of the points on the mesh for the Fermi surface, λ comes out within 1%. The full mesh's density of states is within 3% of the converged one. The phonons' own mesh wasn't refined. The phonons were calculated directly at none of the wavevectors that would double the primitive cell, so an instability there could be missed."]}, "run_times": {"this_property": ["r²SCAN single point, 2 runs (5 atoms): 4 s (11×11×11 k-mesh) and 5 s (5×5×5 k-mesh) on 4 vCPUs.", "r²SCAN relaxation (5 atoms, 500 k-points, 2 steps): 4 s on 4 vCPUs (AMD EPYC 9R45).", "r²SCAN DFPT electron–phonon coupling with its ground state, Boltzmann resistivity and Eliashberg equations (5 atoms, 9×9×9 k-mesh, 3×3×3 q-mesh, 22×22×22 fine k- and q-mesh): 4.6 min on 16 vCPUs (Intel Xeon).", "Together these used 75 vCPU-minutes."]}}